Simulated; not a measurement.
{"fragment": "SiH2Cl2", "formula": "SiH2Cl2", "covered_by": "Me-amd*, 3 in the cell, or 1.9 a nm²", "abbreviations": {"Me-amd": "N,N'-dimethylacetamidinate, C4H9N2"}, "face": "NiSi(111)", "about": "Part of a network of reactions for the thermal atomic layer deposition of NiSi on itself. The slab was cut from the crystal at rev-vdW-DF2's lattice (a = 5.156, b = 3.364, c = 5.600 Å), and is 8.2 Å thick, with its lowest 57% of atoms held and Ni and Si outermost. In rev-vdW-DF2 it had the lowest surface energy, by only 1 to 3%, of 39 endings of 9 low-index faces that aren't polar, each in its smallest cell, at chemical potentials midway between those of the film's equilibria with its two neighbouring solids. In rev-vdW-DF2's tests of this slab with Cl, CO and an adatom, a finer k-mesh than the energies' moved an energy of adsorption by up to 0.01 eV (0.8%), a wider cell (where the site was the same) by 0.009 eV (0.7%), and more held layers by 0.03 eV (2.3%), where the percentages are of those energies' mean size.", "method": "Plane-wave PAW DFT in our DFT code. rev-vdW-DF2 made the structures and vibrations, from starts that learned potentials proposed, and r²SCAN+rVV10, optB88-vdW and RPBE are single points on those structures. optB88-vdW is close kin to rev-vdW-DF2, so their agreement shows little. RPBE has no dispersion, so it binds large fragments too weakly, to the slab and to each other. A star marks what is adsorbed. Energies are electronic, with no zero-point energy unless they say so. PET-MAD ran with D3 dispersion. The slab is Ni56Si64, with its lowest 68 atoms held, in a cell of 1.54 nm² by 30 Å, with a dipole correction. Its k-mesh is 2×2 shifted for structures and 3×3 shifted for energies, which are extrapolated from a Gaussian smearing of 0.2 eV. Each energy had a search for lower electronic states. rev-vdW-DF2's also tested for a magnet, and the other methods have spin only where it found one. In a bond or a structure the slab's atoms are marked (s) and the layer's (l), and z is from the slab's highest atom under the layer alone. Atoms count as bonded within 1.22 times the sum of their covalent radii plus 0.1 Å, and hollows of different stacking aren't told apart. Wavenumbers are with the slab held still, so by the reduced mass the stretch of a bond to one of its atoms is too low, by up to about half where that atom is much the lighter. The layer is held still too, so the stretch of a heavy atom's bond to one of its light atoms can be several times too low. The layer's copies are spectators, and whatever the equation names is added to them. Every structure has that same count, which stay whole on the slab but are arranged anew, and its energy is taken against the layer alone, as its own search arranged it, which needn't be the lowest way. What is added can squeeze the spectators into the rest of a small cell, which can cost more than on a wide face at this coverage. Only a metal atom that is added, bare or in a complex, may bond to spectators, and not if one of its ligands is their like. Any other bond to one counts as another species, and so as another step. Whether such a layer would form, or last at a process's temperature, isn't tested here.", "the_layer_alone_in_rev-vdW-DF2": {"copies_by_their_bonds": {"C to 1 Si; N to 1 Si (×2)": 2, "N to 1 Si (×2)": 1}}, "known_errors": ["Against 9 binding energies of H, O and small molecules on Ru, Rh and Ir, derived from measurements, the mean absolute error was 0.33 eV (29% of the mean size) in rev-vdW-DF2, 0.49 (43%) in r²SCAN+rVV10, 0.33 (29%) in optB88-vdW and 0.29 (25%) in RPBE. In rev-vdW-DF2, all of them were too strong. RPBE's error is mostly that of NH₃ and two alkanes, which it binds too weakly or not at all. In rev-vdW-DF2, 7 differences between them of over 0.2 eV (0.61 on average) were 25% off, and 100% had the right sign. So rev-vdW-DF2 missed our pass mark (0.2 eV and 25%, with differences under 50% off and 85% right in sign). Trends between faces are barely tested. No measured case had a halogen, a precursor or a large ligand, or was on Mo or a compound.", "That check is of clean faces. Among spectators only two values were checked, water's binding among O on Ru and CO's barrier to burning among O on Rh (with 0.44 of a layer, against the measured 0.5), and the mean absolute error was 0.18 eV (20% of the mean size) in rev-vdW-DF2, 0.33 (37%) in r²SCAN+rVV10, 0.18 (21%) in optB88-vdW and 0.27 (30%) in RPBE. These are too few for a pass.", "A lower arrangement may exist. A fragment that is no step's reactant has seldom had such a start.", "Of 161 random states and tops on covered faces, a search twice as long from another seed found one lower by over 0.1 eV for 29 (18%), by 1.12 eV at most, and only a higher one for 25. It found one for 1 of the 2 that had none.", "In 14 random cases with no spin in the narrower cells, VASP's r²SCAN+rVV10 gave the saddles' heights over their two ends within 0.008 eV of this program's on average (1.0% of their mean size), and 0.04 eV at worst."], "search": "The learned potential PET-MAD relaxed 112 starts, and then 96 changes to the lowest. The starts brought the free molecule down onto the layer or into a hole in it, or took its poses from the clean face, so a lower form may lie behind a barrier. Another learned potential relaxed the lowest again. DFT relaxed 5 of the proposed structures.", "reaction": "SiH2Cl2(g) → SiH2Cl2*", "its_energy_eV": {"covered": {"rev-vdW-DF2": -0.57, "r²SCAN+rVV10": -0.54, "optB88-vdW": -0.72, "RPBE": 0.08, "range": "0.80 eV, 168% of their mean size (0.18 eV without RPBE)", "signs": "differ, but only by RPBE's"}, "clean": {"rev-vdW-DF2": -0.4, "r²SCAN+rVV10": -0.42, "optB88-vdW": -0.49, "RPBE": 0.21}}, "rise_from_the_clean_face_eV": {"rev-vdW-DF2": -0.17, "r²SCAN+rVV10": -0.12, "optB88-vdW": -0.23, "RPBE": -0.13, "range": "0.11 eV, 68% of their mean size (0.11 eV without RPBE)", "signs": "agree"}, "entrance": "PET-MAD pressed the molecule through the layer onto the slab and lifted it off in several ways, and DFT relaxed only the highest point of the lowest one or two, with the height of its centre held and springs that keep its bonds from stretching far, which can raise it. A point whose layer then moved by over 0.8 Å is passed over, so the easiest way in may be lower. It lay 5.9 Å from the slab, and at 0.02 eV against the free molecule in rev-vdW-DF2. So no clear barrier over the gas was seen, but the potential may hide one further in. The layer moved by up to 0.5 Å in that relaxation, so a point further in may lie higher.", "in_rev-vdW-DF2": {"bonded": "it lies clear of the slab", "bonded_on_the_clean_face": "no bond to the slab", "bonds_to_the_slab_Å": "none, and the nearest contact is 2.73 Å", "own_bonds_Å": {"Cl1–Si2": 2.08, "Si2–H3": 1.48, "Si2–H4": 1.48, "Si2–Cl5": 2.07}, "bader_charge_e": -0.07, "bader_charges_e": {"Cl1": -0.76, "Si2": 2.71, "H3": -0.63, "H4": -0.63, "Cl5": -0.76}, "work_function_eV": {"the_layer_alone": 3.22, "with_it": 3.27}, "wavenumbers_cm-1": "24 36 43 48 59 98 179 474 521 561 664 784 870 2184 2236", "to_the_nearest_spectators_Å": ["Cl5–H(l) 3.06", "Cl5–H(l) 3.11", "Si2–H(l) 3.19"], "structure_Å": "Cl1 0.00 0.00 4.88; Si2 0.96 0.42 3.08; H3 -0.08 0.76 2.08; H4 1.82 -0.74 2.74; Cl5 2.15 2.07 3.42; H(l) 5.20 1.89 3.12; H(l) 1.78 5.16 3.34; H(l) -2.08 -0.44 2.60"}, "notes": ["Some of the clean face's values are from a cell of another width."], "doubts": ["Some of these results are doubtful; see the notes after them."], "notes_on_the_results": {"doubts": ["In rev-vdW-DF2 1 of 5 starts of SiH2Cl2* didn't stay as they were. The lowest of those became SiHCl2* + H*, 0.05 eV above the given state, which may be short-lived."]}, "run_times": ["a search for a fragment's layers with the learned potential PET-MAD (240 atoms): 5,788 s on 16 vCPUs (AMD EPYC).", "anneals by molecular dynamics, and relaxations with a learned potential, and not DFT (165 atoms): 123 s on one shared H100.", "relaxations with a learned potential, and not DFT, 2 runs (165 to 170 atoms): 2 to 3 s each on one shared H100.", "rev-vdW-DF2 relaxation of a slab in our DFT code, 10 runs (165 to 170 atoms): 231 to 1,342 s each on 16 vCPUs (AMD EPYC, Intel Xeon).", "rev-vdW-DF2 single point on a slab in our DFT code, with a search for lower electronic states, 4 runs (165 to 170 atoms): 77 to 1,637 s each on 16 vCPUs (AMD EPYC, Intel Xeon).", "a search for a fragment's poses with the learned potential PET-MAD (125 atoms): 690 s on 16 vCPUs (AMD EPYC).", "a search for a fragment's poses among spectators with the learned potential PET-MAD (170 atoms): 3,892 s on 16 vCPUs (AMD EPYC).", "r²SCAN+rVV10 single point on a slab in our DFT code, with a search for lower electronic states, 3 runs (165 to 170 atoms): 271 to 715 s each on 16 vCPUs (AMD EPYC, Intel Xeon).", "optB88-vdW single point on a slab in our DFT code, with a search for lower electronic states, 3 runs (165 to 170 atoms): 157 to 284 s each on 16 vCPUs (Intel Xeon).", "RPBE single point on a slab in our DFT code, with a search for lower electronic states, 3 runs (165 to 170 atoms): 87 to 346 s each on 16 vCPUs (AMD EPYC, Intel Xeon).", "a run of our DFT code that needed more memory, 2 runs (170 atoms): 672 to 1,038 s each on 16 vCPUs (AMD EPYC, Intel Xeon).", "rev-vdW-DF2 single point on a slab in our DFT code, with a search for lower electronic states, 2 runs (170 atoms): 416 to 652 s each on 32 vCPUs (AMD EPYC, Intel Xeon).", "rev-vdW-DF2 force constants of an adsorbate by finite differences in our DFT code (170 atoms): 2,358 s on 16 vCPUs (Intel Xeon).", "rev-vdW-DF2 relaxation with a molecule's height held in our DFT code, with the learned potential PET-MAD choosing the steps, 2 runs (170 atoms): 169 to 283 s each on 16 vCPUs (AMD EPYC)."]}